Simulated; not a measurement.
{"formula": "C7H5Br2NS", "space_group": "P2_1/c", "property": "effective masses", "method": {"name": "r²SCAN+rVV10 without spin–orbit coupling or phonons, as the bare bands' conductivity masses, averaged over each edge's carriers at 300 K", "program": "The DFT code and BoltzTraP2 26.3.1"}, "notes": ["A carrier's mass is the harmonic mean over directions.", "The distance to the next band is the least at one k-point, among the states within 0.1 eV of the edge.", "Coordinates of k are in the reciprocal axes of the conventional cell.", "The remaining notes are on the crystal's structure and ground state.", "In a crystal of molecules, the gap in r²SCAN+rVV10 was typically 35 to 45% narrower than by G₀W₀ in our tests."], "values": {"electron_mass_mₑ": 3.0, "electron_masses_by_direction_mₑ": {"at 7° from the normal to the bc plane": 1.7, "along b": 3.3, "at 7° from c": 11}, "electron_density_of_states_mass_mₑ": 4.0, "effective_density_of_conduction_states_at_300_K_per_cm3": 2e+20, "conduction_bottom_at": "near k = (0.07, 0, −0.36)", "distance_to_the_next_conduction_band_eV": 0.0, "hole_mass_mₑ": 7.2, "hole_masses_by_direction_mₑ": {"at 4° from the normal to the bc plane": 3.8, "along b": 8.1, "at 4° from c": 36}, "hole_density_of_states_mass_mₑ": 9.8, "effective_density_of_valence_states_at_300_K_per_cm3": 7.7e+20, "valence_top_at": "Γ", "distance_to_the_next_valence_band_eV": 0.0}, "structure": {"cell": {"a": 7.847, "b": 7.905, "c": 14.184, "beta": 99.6}, "sites": [["C", "4e", 0.0211, 0.08, 0.364], ["C", "4e", 0.0477, 0.2086, 0.0211], ["C", "4e", 0.1137, 0.7491, 0.0294], ["C", "4e", 0.1309, 0.6463, 0.111], ["C", "4e", 0.1831, 0.1188, 0.4145], ["C", "4e", 0.1953, 0.2274, 0.4921], ["C", "4e", 0.3989, 0.7318, 0.2064], ["H", "4e", 0.0568, 0.129, 0.0839], ["H", "4e", 0.2974, 0.0666, 0.392], ["H", "4e", 0.3211, 0.2396, 0.0314], ["H", "4e", 0.3215, 0.0132, 0.6872], ["H", "4e", 0.3548, 0.6396, 0.6884], ["N", "4e", 0.2919, 0.6104, 0.1676], ["S", "4e", 0.4151, 0.2014, 0.2218], ["Br", "4e", -0.0043, 0.0665, 0.7424], ["Br", "4e", 0.3112, 0.6766, 0.4799]], "relaxed_in": "r²SCAN+rVV10", "starting_structure": "a measured one from the Crystallography Open Database"}, "ground_state": {"method": "r²SCAN+rVV10", "program": "dft", "energy_above_hull_meV_per_atom": 305, "magnetic_order": "none"}, "notes_on_the_results": {"notes": ["The conduction band comes within 0.02 eV of its bottom at Γ too.", "The remaining notes are on the crystal's structure and ground state.", "Its volume ends 6% smaller than in the measured structure from which it began. The calculation leaves out thermal and zero-point expansion."], "on_the_method": {"known_error": "We have no test on crystals of molecules or on bands as narrow as its electrons' and holes', whose masses depend strongly on the functional, and whose real carriers often hop as small polarons."}}, "run_times": {"this_property": ["r²SCAN+rVV10 single point with band energies, 7 runs (64 atoms, 12 k-points): from 7 s (bands at 2 k-points) to 2.4 min (bands at 320 k-points) on 16 vCPUs, summing to 6.4 min.", "BoltzTraP2, band interpolation and Boltzmann transport (64 atoms, 12 bands, 488 irreducible k-points): 12 s on 4 vCPUs (Intel Xeon).", "Together these used 1.7 vCPU-hours."]}}